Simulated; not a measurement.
{"formula": "CaPdAl11", "space_group": "C2/m", "property": "plasma frequency and Fermi velocity", "method": {"name": "r²SCAN", "program": "The DFT code and BoltzTraP2 26.3.1", "known_error": "In our tests on 28 metals, its plasma frequencies missed the measured ones by 13% in the median and were mostly too high, most of all in the magnets Fe and FeSn, at 1.7 and 2.6 times the measured."}, "notes": ["BoltzTraP2 interpolated the bands from 5863 irreducible k-points. The sums over the Fermi surface are at 300 K, without spin–orbit coupling. The plasma frequency is Drude's, unscreened. All electrons are taken to have one mean free path λ, which isn't calculated. Correlations that make electrons heavier are left out."], "values": {"plasma_frequency_eV": 6.2, "rms_fermi_velocity_1e5_m_per_s": 8.49, "resistivity_times_mean_free_path_1e-16_ohm_m2": 11.7, "lowest_plasma_frequency_eV": 4.92, "highest_plasma_frequency_eV": 7.48, "resistivity_times_mean_free_path_along_best_axis_1e-16_ohm_m2": 8.39, "resistivity_times_mean_free_path_along_worst_axis_1e-16_ohm_m2": 16.9}, "structure": {"cell": {"a": 5.196, "b": 12.772, "c": 7.188, "beta": 110.18}, "sites": [["Ca", "2a", 0, 0, 0], ["Pd", "2d", 0, 0.5, 0.5], ["Al", "2c", 0, 0, 0.5], ["Al", "4e", 0.25, 0.25, 0], ["Al", "8j", 0.1096, 0.3902, 0.2259], ["Al", "8j", 0.1736, 0.1773, 0.3553]], "relaxed_in": "r²SCAN", "starting_structure": "a calculated one from the Alexandria database"}, "ground_state": {"method": "r²SCAN", "program": "dft", "energy_above_hull_meV_per_atom": 59, "magnetic_order": "none"}, "notes_on_the_results": {"notes": ["The plasma frequency is 7.48 eV at 11° from the normal to the ab plane, 5.92 at 11° from a and 4.92 along b, with a root mean square of 6.20. On their own k-mesh, these sums have 0.35 states per eV and atom at the Fermi level.", "The resistivity times λ is 8.39 × 10⁻¹⁶ Ω m² at 12° from the normal to the ab plane, 12.9 at 12° from a and 16.9 along b, with a harmonic mean of 11.7."]}, "run_times": {"this_property": ["r²SCAN single point with band energies, 13 runs (13 atoms, 240 k-points): from 10 s (bands at 114 k-points) to 31 s (bands at 1,466 k-points) on 16 vCPUs (AMD EPYC), summing to 3.9 min.", "BoltzTraP2, band interpolation and Boltzmann transport, 4 runs (13 atoms): from 7 s (7 bands, 114 irreducible k-points) to 39 s (8 bands, 2,051 irreducible k-points) on 4 vCPUs (AMD EPYC), summing to 70 s.", "BoltzTraP2, band interpolation and Boltzmann transport (13 atoms, 8 bands, 5,863 irreducible k-points): 90 s on 32 vCPUs (AMD EPYC).", "Together these used 1.9 vCPU-hours."]}}